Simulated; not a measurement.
{"formula": "CsGdMnS3", "space_group": "Cmcm", "property": "effective masses", "method": {"name": "r²SCAN+rVV10 without spin–orbit coupling or phonons, as the bare bands' conductivity masses, averaged over each edge's carriers at 300 K", "program": "The DFT code and BoltzTraP2 26.3.1", "known_error": "We have no test on magnets or on bands as narrow as its holes', whose masses depend strongly on the functional, and whose real carriers often hop as small polarons."}, "notes": ["A carrier's mass is the harmonic mean over directions.", "The distance to the next band is the least at one k-point, among the states within 0.1 eV of the edge.", "The masses are averaged over magnetic domains.", "Spin–orbit coupling on its heavy atoms can change the masses markedly.", "The moments are held in their order, which a real crystal may have lost at 300 K. Another order, even of nearly the same energy, can halve or double a heavy mass.", "The remaining notes are on the crystal's structure and ground state.", "Without a U, the gap in r²SCAN+rVV10 of a compound with moments on an open d shell can be several times too narrow.", "r²SCAN+rVV10 can choose the wrong magnetic order, or give one to a crystal that really has none."], "values": {"electron_mass_mₑ": 2.8, "electron_masses_by_direction_mₑ": {"along c": 1.6, "along a": 2.6, "along b": 19}, "electron_density_of_states_mass_mₑ": 3.2, "effective_density_of_conduction_states_at_300_K_per_cm3": 1.4e+20, "distance_to_the_next_conduction_band_of_its_spin_eV": 0.05, "hole_mass_mₑ": 4.7, "hole_masses_by_direction_mₑ": {"along a": 3.4, "along c": 5.5, "along b": 5.9}, "hole_density_of_states_mass_mₑ": 6.7, "effective_density_of_valence_states_at_300_K_per_cm3": 4.3e+20, "distance_to_the_next_valence_band_of_its_spin_eV": 0.0}, "structure": {"cell": {"a": 4.063, "b": 15.219, "c": 10.741}, "sites": [["Cs", "4c", 0, 0.2629, 0.25], ["Gd", "4a", 0, 0, 0], ["Mn", "4c", 0, 0.5406, 0.25], ["S", "4c", 0, 0.9521, 0.25], ["S", "8f", 0, 0.3831, 0.5594]], "relaxed_in": "r²SCAN+rVV10", "starting_structure": "a calculated one from the Open Quantum Materials Database"}, "ground_state": {"method": "r²SCAN+rVV10", "program": "dft", "energy_above_hull_meV_per_atom": 0, "magnetic_order": "antiferromagnetic"}, "notes_on_the_results": {"notes": ["The magnetic cell is twice as large as the crystal's primitive cell. That folds the bands, so the next band can be the same one, brought from another wavevector."]}, "run_times": {"this_property": ["r²SCAN+rVV10 single point with band energies, 7 runs (24 atoms, 60 k-points, spin-polarised): from 27 s (bands at 2 k-points) to 4.9 min (bands at 320 k-points) on 16 vCPUs, summing to 19 min.", "BoltzTraP2, band interpolation and Boltzmann transport (24 atoms, 20 bands, 660 irreducible k-points): 18 s on 4 vCPUs (AMD EPYC).", "Together these used 5.0 vCPU-hours."]}}